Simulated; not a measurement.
{"material": "amorphous SiO₂/largely crystalline HfO₂ with an oxide layer of Lu", "family": "dipole layers between amorphous silica and largely crystalline hafnia", "design": {"dopant": "Lu", "codopant": null, "share": 50}, "added_cations_1e14_per_cm2": {"Lu": 7.26}, "method": "Learned potentials made this structure. NEP89 quenched the two films, and PET-MAD relaxed them, and then, with every mass set to 25 u, melted the middle of the stack at 5000 K, held it at 3200 K for 4.5 ps, cooled it to 1400 K in 9 ps and then to 100 K, and relaxed it. r²SCAN at 500 eV (PAW, Γ point, dipole correction) then relaxed it for up to 12 steps, towards 0.12 eV/Å. Atoms tagged 0 stayed where the potentials put them, and those tagged 2 moved as one body. The undoped stacks' and crystalline oxides' values were calculated beforehand in the DFT code, with the same PAW files. A threshold shift is the vacuum step of a blank, which is the same stack with a layer of HfO₂, less this stack's.", "check_against_measurements": "This method missed its check: for six elements, differences between mean shifts were 0.32 V off, where 0.25 was allowed and predicting no change gives 0.44. That supports a large change's direction, and not its size. The other quantities are unchecked. No measured shift was compared for Lu.", "limits": "There is no silicon channel, gate metal or fixed charge, and the layer was put at the interface by hand. The potentials have no explicit long-range electrostatics. PET-MAD's energies favour large dipoles more than r²SCAN's do, so it probably exaggerates differences between layers. The slab's free faces can set its gap. The melt's height is fixed by an assumed volume for each oxide, which the added thickness mostly repeats.", "note": "This is one small glass. Its step scatters from glass to glass by 0.6 to 1.2 V, depending on the layer, so only the mean of many is a prediction. A state's shares are as the DFT code divides it among the atoms, and another division would give other shares.", "zero_of_the_shifts": "The blank only adds HfO₂ to HfO₂, which should shift nothing, yet its vacuum step lies 0.26 ± 0.05 V from that of the stack with no layer, for an unknown cause. So the zero of these shifts is unsure by about that much, and those from the blank were mostly more negative than the measured ones. This layer's mean shift is negative from the blank and positive from the stack with no layer, so the calculation doesn't show which way it moves a threshold.", "threshold_shift_of_all_cells_V": {"mean": -0.252, "standard_error": 0.076, "cells": 128, "mean_from_the_stack_with_no_layer": 0.013}, "r2SCAN": {"vacuum_step_hafnia_less_silica_eV": -0.51, "slab_gap_eV": 3.956, "highest_filled_state_shares": {"O": 0.87, "Si": 0.0, "Hf": 0.01, "Lu": 0.11}, "lowest_empty_state_shares": {"O": 0.62, "Si": 0.12, "Hf": 0.06, "Lu": 0.2}, "threshold_shift_V": -1.112, "largest_force_left_eV_per_angstrom": 0.196, "dopants": {"Lu": {"effective_coordination_number": 4.78, "oxygen_bond_angstrom": 2.178, "share_of_its_oxygens_on_Si": 0.23, "share_of_its_oxygens_on_Hf": 0.5}}, "Si_O_Si_bridges": 46, "oxygens_on_one_Si": 4, "O_O_bonds": 0}, "structure_from_the_learned_potentials": {"cell_angstrom": [10.5, 10.5, 29.0], "elements": "O Si O Si O O O Si Si Si Si O O O O O O O Si O O O O O O O O Si Si O O O Si Si Si Si O O O O O Si O Si Si O O Si O O O Si Si Si O O Si O O O O O O O O O O Si Si O O Si O O O O Hf O Hf O Hf O O O O O O O Hf O O O O Hf O Hf Hf Hf Hf Hf O O O O O O O O Hf Hf O O O O O O O O Hf Hf O O Hf O Hf O O Hf O Hf O Hf O O Hf O Hf O Hf Hf O Hf O O Lu Lu Lu O O Lu Lu O O O O Lu O Lu Lu O O O O O", "tags": "11100011011101111000110011011101001011001111000111100000000100000100000112211211111112122112122122112222121111211122211212222222211211212212112211111111111111111111", "positions_angstrom": [[8.225, 5.184, 11.996], [2.686, 2.601, 13.615], [6.178, 2.59, 9.478], [8.991, 2.382, 6.381], [5.299, 9.043, 7.28], [9.316, 6.219, 5.295], [2.889, 9.626, 12.977], [7.842, 0.739, 11.621], [4.609, 7.704, 7.863], [2.051, 4.872, 11.467], [5.423, 2.298, 10.876], [1.988, 0.266, 10.608], [9.418, 9.768, 7.642], [1.694, 1.482, 12.927], [7.112, 5.235, 9.708], [2.97, 6.255, 11.367], [4.379, 5.15, 9.521], [3.86, 3.095, 8.168], [1.38, 1.75, 6.74], [6.755, 5.609, 5.287], [2.676, 3.899, 12.585], [4.535, 7.679, 9.516], [10.026, 8.776, 5.294], [5.055, 3.831, 6.028], [5.99, 3.624, 11.756], [8.366, 1.352, 10.199], [8.08, 2.36, 7.734], [4.375, 6.415, 10.541], [9.634, 5.864, 11.475], [9.561, 7.395, 12.017], [10.437, 7.407, 7.492], [6.147, 0.972, 11.601], [5.292, 5.45, 5.961], [2.692, 6.386, 6.312], [2.83, 1.093, 9.512], [8.342, 5.941, 8.92], [5.656, 6.233, 11.571], [9.656, 5.731, 9.851], [0.071, 2.704, 6.653], [8.96, 0.892, 5.676], [2.046, 4.254, 9.926], [1.777, 0.013, 12.228], [0.523, 5.196, 11.954], [9.72, 8.924, 11.472], [9.948, 10.167, 6.144], [8.339, 5.241, 7.48], [8.464, 3.611, 5.462], [7.378, 1.644, 8.953], [8.254, 9.65, 11.596], [0.301, 9.769, 12.322], [4.245, 2.031, 13.767], [4.161, 2.634, 6.646], [5.199, 0.071, 7.795], [8.218, 5.172, 5.861], [0.951, 0.298, 6.141], [2.693, 2.35, 5.974], [10.4, 7.28, 5.862], [2.547, 5.174, 7.405], [3.906, 0.121, 8.773], [10.22, 8.793, 9.923], [8.208, 7.57, 8.761], [5.4, 6.366, 7.328], [3.919, 6.022, 5.277], [6.625, 0.3, 8.502], [1.715, 1.569, 8.303], [3.847, 2.018, 10.56], [4.995, 1.237, 6.669], [9.597, 8.398, 8.492], [3.162, 4.442, 8.733], [3.12, 7.67, 7.206], [1.366, 6.71, 5.46], [6.757, 5.033, 11.277], [5.131, 0.955, 18.066], [1.724, 9.793, 23.718], [1.725, 6.295, 23.723], [10.451, 1.121, 18.08], [3.815, 4.592, 19.598], [1.722, 2.793, 23.719], [6.575, 9.873, 18.513], [0.017, 6.176, 19.946], [3.831, 1.022, 19.601], [10.339, 4.318, 18.006], [5.502, 8.075, 18.086], [5.249, 6.344, 20.049], [2.397, 4.461, 18.008], [4.129, 4.546, 21.709], [8.315, 8.832, 14.754], [9.378, 4.551, 21.708], [2.874, 8.044, 23.294], [5.208, 9.802, 20.068], [7.898, 9.872, 20.059], [9.382, 8.043, 21.709], [5.687, 2.899, 16.326], [2.871, 1.044, 23.291], [6.65, 1.046, 21.906], [1.195, 6.188, 18.128], [0.288, 9.793, 22.189], [5.539, 6.295, 22.193], [3.903, 7.966, 19.436], [9.181, 8.174, 19.631], [9.375, 1.05, 21.706], [1.404, 4.546, 21.904], [9.415, 9.797, 23.657], [9.413, 2.798, 23.659], [8.004, 6.406, 19.573], [9.417, 6.295, 23.665], [2.48, 1.25, 17.871], [0.195, 8.084, 18.288], [1.163, 9.956, 18.135], [9.079, 4.539, 19.587], [6.654, 4.546, 21.903], [0.893, 9.422, 16.181], [10.493, 2.802, 20.088], [8.223, 8.772, 17.896], [4.125, 1.045, 21.709], [6.976, 6.295, 23.722], [4.166, 9.796, 23.667], [2.735, 7.68, 17.526], [6.435, 2.778, 18.231], [8.12, 1.046, 23.291], [7.587, 6.663, 16.529], [4.166, 6.293, 23.662], [8.125, 8.044, 23.293], [1.409, 8.044, 21.903], [2.871, 4.543, 23.293], [6.972, 2.797, 23.72], [6.656, 8.044, 21.905], [5.535, 2.796, 22.193], [6.975, 9.794, 23.719], [9.053, 1.092, 19.609], [10.49, 9.884, 20.005], [5.537, 9.794, 22.194], [6.513, 0.728, 14.679], [7.66, 1.057, 18.021], [0.286, 2.796, 22.19], [7.962, 2.824, 19.823], [8.123, 4.546, 23.292], [1.4, 1.044, 21.902], [1.233, 2.816, 18.476], [0.288, 6.296, 22.193], [5.234, 2.76, 19.958], [6.514, 6.23, 18.234], [4.131, 8.051, 21.712], [4.162, 2.795, 23.661], [8.512, 0.604, 14.824], [9.555, 8.104, 16.311], [6.585, 2.981, 14.422], [0.065, 6.241, 16.325], [3.759, 10.352, 15.624], [2.907, 8.535, 15.521], [4.852, 10.248, 13.823], [2.743, 9.715, 19.443], [7.724, 4.431, 17.908], [2.7, 2.779, 19.9], [8.477, 2.692, 15.427], [6.83, 7.216, 14.63], [7.204, 5.068, 14.523], [8.815, 4.717, 16.048], [3.841, 1.84, 16.179], [5.209, 4.678, 18.159], [2.71, 6.336, 19.713], [4.93, 8.139, 14.569], [2.281, 2.894, 15.141], [8.435, 1.454, 12.899]]}, "structure_after_r2SCAN": {"cell_angstrom": [10.5, 10.5, 29.0], "elements": "O Si O Si O O O Si Si Si Si O O O O O O O Si O O O O O O O O Si Si O O O Si Si Si Si O O O O O Si O Si Si O O Si O O O Si Si Si O O Si O O O O O O O O O O Si Si O O Si O O O O Hf O Hf O Hf O O O O O O O Hf O O O O Hf O Hf Hf Hf Hf Hf O O O O O O O O Hf Hf O O O O O O O O Hf Hf O O Hf O Hf O O Hf O Hf O Hf O O Hf O Hf O Hf Hf O Hf O O Lu Lu Lu O O Lu Lu O O O O Lu O Lu Lu O O O O O", "tags": "11100011011101111000110011011101001011001111000111100000000100000100000112211211111112122112122122112222121111211122211212222222211211212212112211111111111111111111", "positions_angstrom": [[8.308, 5.08, 11.962], [2.369, 2.714, 13.297], [6.101, 2.598, 9.408], [8.991, 2.382, 6.381], [5.299, 9.043, 7.28], [9.316, 6.219, 5.295], [2.532, 9.84, 12.974], [7.729, 0.739, 11.632], [4.609, 7.704, 7.863], [2.019, 5.043, 11.353], [5.34, 2.322, 10.802], [1.921, 0.176, 10.486], [9.418, 9.768, 7.642], [1.378, 1.71, 12.48], [7.116, 5.29, 9.774], [2.963, 6.396, 11.271], [4.378, 5.149, 9.535], [3.86, 3.095, 8.168], [1.38, 1.75, 6.74], [6.755, 5.609, 5.287], [2.678, 4.047, 12.406], [4.586, 7.705, 9.499], [10.026, 8.776, 5.294], [5.055, 3.831, 6.028], [5.897, 3.652, 11.688], [8.277, 1.47, 10.259], [8.08, 2.36, 7.734], [4.402, 6.448, 10.512], [9.613, 5.91, 11.429], [9.373, 7.435, 11.95], [10.437, 7.407, 7.492], [6.024, 1.005, 11.566], [5.292, 5.45, 5.961], [2.692, 6.386, 6.312], [2.798, 1.066, 9.485], [8.342, 5.941, 8.92], [5.663, 6.302, 11.579], [9.679, 5.738, 9.81], [0.071, 2.704, 6.653], [8.96, 0.892, 5.676], [1.98, 4.359, 9.854], [1.496, 0.143, 12.064], [0.549, 5.397, 11.928], [9.536, 8.957, 11.386], [9.948, 10.167, 6.144], [8.339, 5.241, 7.48], [8.464, 3.611, 5.462], [7.347, 1.669, 8.957], [8.069, 9.657, 11.352], [0.058, 9.877, 12.209], [3.878, 2.056, 13.515], [4.161, 2.634, 6.646], [5.199, 0.071, 7.795], [8.218, 5.172, 5.861], [0.951, 0.298, 6.141], [2.693, 2.35, 5.974], [10.4, 7.28, 5.862], [2.547, 5.174, 7.405], [3.906, 0.121, 8.773], [10.219, 8.77, 9.912], [8.208, 7.57, 8.761], [5.4, 6.366, 7.328], [3.919, 6.022, 5.277], [6.625, 0.3, 8.502], [1.715, 1.569, 8.303], [3.758, 2.039, 10.51], [4.995, 1.237, 6.669], [9.597, 8.398, 8.492], [3.162, 4.442, 8.733], [3.12, 7.67, 7.206], [1.366, 6.71, 5.46], [6.774, 5.06, 11.368], [4.497, 1.391, 17.667], [0.985, 10.196, 23.192], [0.986, 6.698, 23.196], [9.744, 1.496, 17.467], [3.117, 4.981, 19.09], [0.984, 3.196, 23.192], [5.884, 10.266, 17.96], [-0.682, 6.548, 19.435], [3.107, 1.384, 19.125], [9.65, 4.693, 17.484], [4.866, 8.459, 17.575], [4.555, 6.745, 19.526], [1.713, 4.85, 17.513], [3.39, 4.948, 21.182], [7.638, 9.037, 14.226], [8.64, 4.954, 21.181], [2.136, 8.447, 22.767], [4.502, 10.177, 19.535], [7.186, 10.254, 19.507], [8.644, 8.446, 21.183], [5.044, 3.316, 15.916], [2.133, 1.447, 22.764], [5.911, 1.449, 21.379], [0.552, 6.588, 17.657], [-0.45, 10.196, 21.662], [4.801, 6.698, 21.666], [3.228, 8.349, 18.924], [8.476, 8.591, 19.084], [8.637, 1.453, 21.18], [0.665, 4.948, 21.378], [8.676, 10.2, 23.13], [8.674, 3.201, 23.132], [7.323, 6.846, 19.028], [8.678, 6.698, 23.138], [1.808, 1.586, 17.39], [-0.484, 8.448, 17.776], [0.484, 10.33, 17.602], [8.404, 4.934, 19.08], [5.915, 4.95, 21.376], [0.23, 9.801, 15.658], [9.8, 3.174, 19.535], [7.606, 9.258, 17.284], [3.386, 1.448, 21.182], [6.237, 6.698, 23.195], [3.427, 10.199, 23.14], [2.07, 8.019, 17.061], [5.763, 3.204, 17.814], [7.382, 1.449, 22.764], [6.995, 6.952, 16.013], [3.427, 6.696, 23.135], [7.386, 8.447, 22.766], [0.67, 8.448, 21.376], [2.133, 4.946, 22.766], [6.234, 3.2, 23.193], [5.917, 8.447, 21.378], [4.797, 3.199, 21.666], [6.236, 10.197, 23.193], [8.375, 1.481, 19.067], [9.785, 10.307, 19.453], [4.798, 10.197, 21.667], [6.065, 1.008, 14.729], [7.013, 1.456, 17.466], [-0.452, 3.198, 21.663], [7.272, 3.197, 19.335], [7.384, 4.949, 22.766], [0.662, 1.447, 21.375], [0.567, 3.194, 17.934], [-0.45, 6.699, 21.666], [4.514, 3.19, 19.486], [5.836, 6.618, 17.71], [3.392, 8.454, 21.185], [3.424, 3.198, 23.134], [8.069, 0.966, 15.076], [8.935, 8.401, 15.747], [6.06, 3.187, 14.117], [-0.505, 6.581, 15.787], [3.439, 10.445, 15.456], [2.37, 8.803, 15.021], [4.649, 10.391, 13.674], [2.036, 10.076, 18.936], [7.052, 4.825, 17.459], [1.989, 3.155, 19.376], [7.953, 3.06, 15.146], [6.285, 7.374, 14.05], [6.683, 5.252, 13.949], [8.26, 5.084, 15.642], [3.369, 1.986, 15.82], [4.536, 5.074, 17.676], [2.013, 6.728, 19.238], [4.425, 8.28, 14.176], [1.82, 3.013, 14.761], [8.262, 1.344, 12.973]]}, "run_times": ["melt and quench of 2 cells with the learned potential PET-MAD, 64 runs (164 atoms): 2,737 to 4,659 s each on 4 vCPUs (AMD EPYC, Intel Xeon).", "r²SCAN relaxation, 128 runs (164 atoms): 130 to 1,307 s each on 16 vCPUs (AMD EPYC, Intel Xeon).", "HSE06 single point, 4 runs (164 atoms): 473 to 563 s each on 16 vCPUs (AMD EPYC)."]}